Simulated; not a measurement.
{"formula": "ScAsTe", "space_group": "Pnma", "property": "relaxed structure and formation energy", "method": {"name": "r²SCAN", "program": "dft", "known_error": "On compounds other than oxides and halides in our tests, it missed measured formation enthalpies by 0.06 eV per atom and volumes by 1.6% on average. Its competing phases and elements may have used one too. Put on one zero, their energies agreed within 0.13 meV per atom in nine of ten, but about one magnetic run in fifty ended in another state."}, "notes": ["A learned potential took the relaxation's first steps, and DFT finished it. No distortion of lower symmetry was looked for, except any that an order of spins or orbitals brings, so the crystal may be unstable against one.", "The values with spin–orbit coupling rest on a further run, with no atom moved. All the others leave it out.", "The hull is built from a list of measured and predicted phases of these elements, in the same method. Most of those were relaxed by a learned potential and then loosely by DFT, which in a few left the potential's cell as it was.", "In our tests the cohesive energies of 22 transition metals missed by 0.4 eV per atom on average, and a compound carries its elements' errors in proportion.", "The formation energy is relative to hcp Sc (ferromagnetic in r²SCAN, unlike the real metal; the moments lower it by about 40 meV per atom), black As (not its usual form) and trigonal Te.", "Our list of phases has no other structure of this formula, so none was compared.", "Its two gaps alone don't show whether spin–orbit coupling has inverted the bands."], "caution": "Some of these results are doubtful; see the notes after them.", "values": {"formation_energy_eV_per_atom": -1.102, "energy_above_hull_meV_per_atom": 53, "cohesive_energy_eV_per_atom": 4.16, "band_gap_eV": 0.3, "gap_is_direct": false, "least_direct_gap_eV": 0.37, "density_g_per_cm3": 6.09, "volume_Å3_per_atom": 22.5, "magnetic_order": "none", "formation_energy_with_spin_orbit_eV_per_atom": -1.098, "band_gap_with_spin_orbit_eV": 0.27, "least_direct_gap_with_spin_orbit_eV": 0.34, "dimensions_of_bonding": 3, "is_polar": false, "nearest_neighbours_Å": {"As–As": 2.57, "Sc–As": 2.87, "Sc–Te": 2.99}, "neighbours": {"Sc": "4 As (1 at 2.87, 2 at 2.97 and 1 at 3.02 Å) and 5 Te (2 at 2.99, 2 at 3.01 and 1 at 3.14 Å)", "As": "2 As at 2.57 Å (99° apart), 4 Sc (1 at 2.87, 2 at 2.97 and 1 at 3.02 Å) and 2 Te at 3.21 Å", "Te": "5 Sc (2 at 2.99, 2 at 3.01 and 1 at 3.14 Å) and 2 As at 3.21 Å"}, "shortest_distances_of_other_pairs_Å": {"Sc–Sc": 3.92}, "lowest_mixture_of_other_formulas": [{"formula": "Sc2Te3", "space_group": "Fddd", "share_of_atoms": 0.556, "formation_energy_eV_per_atom": -1.443, "structure_is_from": "the Materials Project"}, {"formula": "ScAs", "space_group": "Fm-3m", "share_of_atoms": 0.222, "formation_energy_eV_per_atom": -1.593, "structure_is_from": "the Materials Project"}, {"formula": "As", "share_of_atoms": 0.222}], "energy_above_that_mixture_meV_per_atom": 53}, "structure": {"cell": {"a": 7.244, "b": 3.924, "c": 9.496}, "sites": [["Sc", "4c", 0.2366, 0.25, 0.1586], ["As", "4c", 0.1012, 0.25, 0.4589], ["Te", "4c", 0.0787, 0.25, 0.8505]], "relaxed_in": "r²SCAN", "before_relaxation": {"source": "a calculated one from the Alexandria database", "space_group": "Pnma", "cell": {"a": 7.251, "b": 3.94, "c": 9.486}, "sites": [["Sc", "4c", 0.2374, 0.25, 0.1587], ["As", "4c", 0.1038, 0.25, 0.4585], ["Te", "4c", 0.0787, 0.25, 0.8513]]}}, "notes_on_the_results": {"notes": ["With a gap as narrow as this crystal's, r²SCAN can put the wrong valley lowest, as it does in Ge.", "The relaxed crystal is itself among the listed phases, one from Alexandria.", "No moments survive from a start with parallel spins.", "The band gap is indirect, from a point near k = (0.3, 0, 0) to the zone-boundary point k = (0.5, 0, 0.5). The least direct gap lies at the zone-boundary point k = (0.5, 0, 0.5). Here k is in the reciprocal axes of the conventional cell.", "In r²SCAN, a gap as narrow as this crystal's is often half the real one, or less."]}, "run_times": {"relaxation_and_ground_state": ["The learned potential PET-MAD, first guess at the structure, which DFT may not use (12 atoms): 11 s on 4 vCPUs (Intel Xeon).", "r²SCAN single point, 6 runs (12 atoms): from 12 s (48 k-points) to 38 s (48 k-points, spin-polarised, light settings) on 4 vCPUs, summing to 2.5 min.", "r²SCAN relaxation (12 atoms, 72 k-points, 6 steps): 14 s on 4 vCPUs (AMD EPYC 9R45).", "r²SCAN single point with band energies, 3 runs (12 atoms, 96 k-points): from 14 s (bands at 19 k-points) to 27 s (bands at 103 k-points) on 4 vCPUs, summing to 56 s.", "r²SCAN+SOC single point with band energies, 2 runs (12 atoms, 48 k-points): 33 s (bands at 13 k-points) and 35 s (with a search for the band edges over many further k-points) on 4 vCPUs (AMD EPYC).", "Together these used 20 vCPU-minutes."]}}